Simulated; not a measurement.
{"formula": "Ag2GeF7", "space_group": "C2/c", "property": "band gap", "method": {"name": "HSE06, without phonons or spin–orbit coupling", "program": "dft", "known_error": "We have no test on such magnets, and in our tests on 44 magnetic insulators of 3d metals HSE06 missed the measured gap by 0.7 eV on average."}, "notes": ["Coordinates of k are in the reciprocal axes of the conventional cell.", "The remaining notes are on the crystal's structure and ground state.", "r²SCAN can choose the wrong magnetic order, or give one to a crystal that really has none."], "caution": "The crystal's structure or ground state is in some doubt; see the notes after the results.", "values": {"band_gap_eV": 1.44, "gap_type": "indirect, but nearly direct", "valence_top_at": "zone-boundary point k = (1, 0, −0.5)", "conduction_bottom_at": "zone-boundary point k = (0, 0, 0.5)", "least_direct_gap_eV": 1.45, "least_direct_gap_at": "zone-boundary point k = (1, 0, −0.5)", "sizes_of_the_largest_moments_within_atomic_spheres_μB": {"F": 0.28, "Ag": 0.28}}, "structure": {"cell": {"a": 9.23, "b": 8.053, "c": 9.446, "beta": 113.19}, "sites": [["Ag", "8f", 0.116, 0.1781, 0.1255], ["Ge", "4e", 0, 0.8117, 0.25], ["F", "4e", 0, 0.2857, 0.25], ["F", "8f", 0.0865, 0.026, 0.8951], ["F", "8f", 0.0986, 0.3388, 0.895], ["F", "8f", 0.1682, 0.179, 0.6989]], "relaxed_in": "r²SCAN", "starting_structure": "a calculated one from the Alexandria database"}, "ground_state": {"method": "r²SCAN", "program": "dft", "energy_above_hull_meV_per_atom": 63, "band_gap_eV": 0.63, "magnetic_order": "antiferromagnetic", "kind_of_order_is_decided_in_this_method": false}, "notes_on_the_results": {"notes": ["The remaining notes are on the crystal's structure and ground state.", "The crystal's relaxation moved far from the starting structure.", "The magnetic order is undecided, since the lowest states are too close to rank with confidence.", "The gap depends on the order: in r²SCAN and on the same k-points, another state, with a net moment of 1.0 μB per formula unit, has a gap that is 0.12 eV narrower."]}, "run_times": {"this_property": ["HSE06 single point with band energies (20 atoms, 30 k-points, bands at 4 k-points, spin-polarised): 93 s on 16 vCPUs (AMD EPYC)."]}}